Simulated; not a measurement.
{"formula": "C10H10N8Ni", "space_group": "P-1", "property": "Bader charges", "method": {"name": "r²SCAN+rVV10, with Bader's analysis of the density", "program": "our DFT code", "known_error": "In our tests on over 100 crystals, our DFT code's and VASP's mean charges of an element differed by 0.01 e in the median, and by about 0.3 e at most, in perchlorates, where our DFT code's match a calculation with all the electrons."}, "notes": ["Sites are numbered by element in the order of the structure's list, and are given only where an element's atoms differ by 0.05 e or more.", "A Bader charge is not an oxidation state: in a salt it's usually smaller, and in an alloy it also counts how the atoms share the space.", "Our own script averages the atoms' charges, and gives any maximum of the density on a bond between two like atoms of a non-metal or metalloid to those atoms.", "The remaining notes are on the crystal's structure and ground state.", "r²SCAN makes azides too stable beside N₂. So an azide can seem stable though the real one would release energy by giving off N₂.", "Without a U, the gap in r²SCAN+rVV10 of a compound with moments on an open d shell can be several times too narrow.", "r²SCAN+rVV10 can choose the wrong magnetic order, or give one to a crystal that really has none."], "values": {"mean_charges_e": {"Ni": 1.24, "C": 0.2, "N": -0.51, "H": 0.08}, "charges_of_unlike_sites_e": {"C1": -0.01, "C2": 0.54, "C3": -0.03, "C4": 0.52, "C5": -0.02, "C6": -0.03, "C7": 0.53, "C8": 0.53, "C9": -0.02, "C10": -0.02, "N1": -0.39, "N2": -1.31, "N3": -0.23, "N4": -1.32, "N5": -0.25, "N6": -0.1, "N7": -0.23, "N8": -0.25}, "mean_basin_volumes_Å3": {"Ni": 8.9, "C": 11.3, "N": 13.2, "H": 6.2}}, "structure": {"cell": {"a": 7.963, "b": 8.867, "c": 10.142, "alpha": 83.84, "beta": 66.42, "gamma": 65.16}, "sites": [["Ni", "2i", 0.1994, 0.0194, 0.4759], ["C", "2i", 0.0787, 0.4448, 0.2254], ["C", "2i", 0.0875, 0.3361, 0.3337], ["C", "2i", 0.1686, 0.3795, 0.0835], ["C", "2i", 0.1957, 0.9397, 0.7744], ["C", "2i", 0.2519, 0.8445, 0.8794], ["C", "2i", 0.2607, 0.2077, 0.0556], ["C", "2i", 0.2649, 0.1079, 0.1704], ["C", "2i", 0.3277, 0.7068, 0.6237], ["C", "2i", 0.3532, 0.6728, 0.8526], ["C", "2i", 0.3878, 0.6027, 0.7232], ["N", "2i", 0.1097, 0.8594, 0.4115], ["N", "2i", 0.181, 0.1703, 0.3072], ["N", "2i", 0.1945, 0.7846, 0.2957], ["N", "2i", 0.2363, 0.8732, 0.6467], ["N", "2i", 0.2578, 0.1928, 0.5549], ["N", "2i", 0.279, 0.7113, 0.1842], ["N", "2i", 0.3803, 0.1588, 0.6027], ["N", "2i", 0.5001, 0.872, 0.3469], ["H", "2i", 0.0035, 0.5777, 0.2535], ["H", "2i", 0.0189, 0.381, 0.4461], ["H", "2i", 0.1168, 0.0742, 0.7912], ["H", "2i", 0.1672, 0.4607, -0.0042], ["H", "2i", 0.2178, 0.9036, 0.9804], ["H", "2i", 0.33, 0.152, 0.9463], ["H", "2i", 0.3387, -0.0265, 0.1532], ["H", "2i", 0.3522, 0.6585, 0.5208], ["H", "2i", 0.4029, 0.5958, 0.9313], ["H", "2i", 0.4603, 0.4688, 0.7003]], "relaxed_in": "r²SCAN+rVV10", "starting_structure": "a measured one from the Crystallography Open Database"}, "ground_state": {"method": "r²SCAN+rVV10", "program": "our DFT code", "energy_above_hull_meV_per_atom": 283, "magnetic_order": "antiferromagnetic"}, "notes_on_the_results": {"notes": ["The basins leave out 3% of the cell, where the density is under 0.001 electrons per bohr³.", "The remaining notes are on the crystal's structure and ground state.", "Its volume ends 9% smaller and its cell's b ends 6% shorter than in the measured structure from which it began. The calculation leaves out thermal and zero-point expansion."]}, "run_times": {"this_property": ["Our DFT code, r²SCAN+rVV10 single point with Bader charges (116 atoms, 40 k-points, spin-polarised): 6.3 min on 16 vCPUs (AMD EPYC)."]}}